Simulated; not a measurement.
{"formula": "Zn2In2F7", "space_group": "C2/m", "property": "phonon spectrum", "method": {"name": "harmonic phonons by finite displacements in r²SCAN", "program": "Our DFT code for the forces and phonopy 4.13 for the interpolation, with our own scripts for the force constants and sums", "known_error": "In our tests of r²SCAN, 11 of 136 crystals with a measured structure had an imaginary mode, and in 7 crystals whose lowest mode was at 20i to 73i cm⁻¹, VASP's lay within 9 cm⁻¹ of it."}, "notes": ["The force constants are from frozen waves at 6 distinct wavevectors, on a superlattice that is at least 10 Å across.", "The electrons are smeared by 0.15 eV, which weakens any anomaly that comes from the Fermi surface.", "The zone's boundary is listed only where a wave doubles the cell.", "In a metal an imaginary mode can depend on the functional: in our test on a compound without moments, one of about 70i cm⁻¹ in r²SCAN was a real 75 in PBEsol.", "The k-points can move a metal's low modes far: in our tests a denser mesh raised one by half in one metal, and made a large imaginary one real in another.", "The dispersion's lines are in the reciprocal axes of the conventional cell, and run from Γ up to the wave that doubles the primitive cell. A point with * is interpolated, which is least sure for the lowest branches, and can make a real mode imaginary.", "A negative frequency is an imaginary one.", "Wavevectors q are in the reciprocal axes of the conventional cell."], "caution": "Some of these results are doubtful; see the notes after them.", "values": {"has_imaginary_modes": true, "most_imaginary_frequency_cm-1": -194, "most_imaginary_at": "q = (1/2, 1/2, 1/2)", "highest_frequency_cm-1": 438, "optical_frequencies_at_gamma_cm-1": [27, 64, 66, 75, 94, 95, 96, 137, 142, 146, 151, 152, 164, 170, 188, 205, 211, 217, 231, 241, 270, 277, 283, 308, 324, 341, 374, 384, 415, 431], "frequencies_at_zone_boundary_cm-1": {"q = (1/2, 1/2, 1/2)": [-194, 45, 50, 54, 67, 80, 88, 95, 105, 112, 131, 138, 150, 151, 163, 164, 183, 186, 193, 210, 220, 221, 233, 246, 269, 287, 319, 332, 334, 343, 369, 412, 433], "q = (1/2, 1/2, 0)": [-147, 39, 49, 54, 65, 73, 89, 101, 104, 116, 116, 136, 153, 161, 162, 173, 178, 181, 186, 194, 203, 217, 226, 246, 253, 279, 324, 336, 340, 351, 381, 405, 436], "q = (1, 0, 1/2)": [-87, 21, 51, 52, 63, 69, 89, 100, 105, 120, 133, 145, 156, 158, 165, 180, 183, 189, 194, 213, 234, 241, 261, 265, 277, 297, 311, 312, 335, 339, 374, 395, 431], "q = (1, 0, 0)": [-74, 29, 55, 66, 72, 88, 95, 104, 110, 117, 129, 130, 142, 164, 165, 174, 184, 184, 192, 194, 220, 229, 253, 257, 271, 297, 313, 332, 339, 353, 363, 404, 433], "q = (0, 0, 1/2)": [19, 27, 37, 48, 50, 66, 71, 74, 123, 125, 125, 131, 146, 150, 168, 170, 189, 194, 198, 219, 219, 220, 234, 260, 261, 262, 304, 328, 342, 360, 388, 406, 436]}, "dispersion_cm-1": {"(ζ, 0, 0)": {"ζ = 0": [0, 0, 0, 27, 64, 66, 75, 94, 95, 96, 137, 142, 146, 151, 152, 164, 170, 188, 205, 211, 217, 231, 241, 270, 277, 283, 308, 324, 341, 374, 384, 415, 431], "ζ = 1/2*": [-24, 19, 48, 51, 64, 79, 82, 95, 97, 108, 138, 143, 147, 155, 163, 172, 173, 192, 196, 208, 216, 229, 235, 255, 272, 303, 304, 321, 347, 354, 386, 402, 437], "ζ = 1": [-74, 29, 55, 66, 72, 88, 95, 104, 110, 117, 129, 130, 142, 164, 165, 174, 184, 184, 192, 194, 220, 229, 253, 257, 271, 297, 313, 332, 339, 353, 363, 404, 433]}, "(0, ζ, 0)": {"ζ = 0": [0, 0, 0, 27, 64, 66, 75, 94, 95, 96, 137, 142, 146, 151, 152, 164, 170, 188, 205, 211, 217, 231, 241, 270, 277, 283, 308, 324, 341, 374, 384, 415, 431], "ζ = 1/2*": [-142, 31, 40, 48, 56, 84, 85, 90, 114, 120, 132, 134, 145, 153, 163, 168, 175, 184, 194, 200, 201, 209, 224, 246, 265, 270, 321, 334, 348, 359, 376, 405, 434], "ζ = 7/12*": [-144, 35, 41, 54, 56, 85, 90, 95, 114, 123, 133, 137, 145, 150, 164, 170, 174, 185, 185, 198, 206, 210, 229, 248, 266, 267, 325, 332, 347, 357, 374, 404, 434], "ζ = 1": [-74, 29, 55, 66, 72, 88, 95, 104, 110, 117, 129, 130, 142, 164, 165, 174, 184, 184, 192, 194, 220, 229, 253, 257, 271, 297, 313, 332, 339, 353, 363, 404, 433]}, "(0, 0, ζ)": {"ζ = 0": [0, 0, 0, 27, 64, 66, 75, 94, 95, 96, 137, 142, 146, 151, 152, 164, 170, 188, 205, 211, 217, 231, 241, 270, 277, 283, 308, 324, 341, 374, 384, 415, 431], "ζ = 1/4*": [19, 31, 31, 46, 50, 64, 76, 81, 106, 112, 129, 133, 147, 159, 161, 168, 176, 193, 194, 217, 222, 227, 236, 265, 266, 276, 307, 325, 342, 366, 386, 411, 434], "ζ = 1/2": [19, 27, 37, 48, 50, 66, 71, 74, 123, 125, 125, 131, 146, 150, 168, 170, 189, 194, 198, 219, 219, 220, 234, 260, 261, 262, 304, 328, 342, 360, 388, 406, 436]}}, "density_of_states": {"bin_width_cm-1": 25, "percent_of_modes": [1, 6, 7, 7, 7, 7, 10, 9, 7, 6, 5, 3, 3, 7, 3, 2, 3, 3], "percent_imaginary": 2.9}, "mean_frequency_cm-1": null, "zero_point_energy_meV_per_atom": null, "vibrational_entropy_J_per_K_mol_atoms": null, "isochoric_heat_capacity_J_per_K_mol_atoms": null}, "structure": {"cell": {"a": 8.366, "b": 6.59, "c": 5.37, "beta": 92.4}, "sites": [["Zn", "4i", 0.2408, 0, 0.5286], ["In", "4g", 0, 0.2255, 0], ["F", "2c", 0, 0, 0.5], ["F", "4i", 0.4331, 0, 0.7653], ["F", "8j", 0.217, 0.284, 0.7287]], "relaxed_in": "r²SCAN", "starting_structure": "a calculated one from the Alexandria database"}, "ground_state": {"method": "r²SCAN", "program": "our DFT code", "energy_above_hull_meV_per_atom": 102, "magnetic_order": "none"}, "notes_on_the_results": {"notes": ["The imaginary modes weren't calculated again with more k-points, although too few can make one where the bands are steep.", "There are imaginary modes at 4 of the 6 wavevectors that were calculated. The lowest calculated mode is 194i cm⁻¹ at q = (1/2, 1/2, 1/2). It has 97% of its kinetic energy on F. F moves furthest. So the crystal, as calculated, would distort at 0 K, unless zero-point motion prevents it. Heat can make such a structure stable, which harmonic phonons can't show.", "The sums over the modes don't count as values, since they need every mode to be real. With every imaginary mode, which is 2.9% of all, taken as a real one of the same size, the sums over the zone give a mean frequency of 196 cm⁻¹, a zero-point energy of 36.5 meV per atom, and at 298 K an entropy of 32.3 and a heat capacity of 22.8 J/(K·mol of atoms). The lowest gap in the spectrum runs from 417 to 430 cm⁻¹.", "It's calculated as a metal, without LO–TO splitting, so if the real crystal has a gap, the top of each band of modes may be too low.", "The remaining notes are on the crystal's structure and ground state.", "In our runs, under 1% of the halogen-rich crystals that began from a measured structure were metals without moments. So the real crystal may distort, split its valences or take moments, and have a gap, though HSE06 seldom opened one in such a metal's own structure."]}, "run_times": {"this_property": ["Our DFT code, r²SCAN single point, 90 runs: from 8 s (11 atoms, 480 k-points) to 85 s (22 atoms, 240 k-points) on 16 vCPUs, summing to 72 min.", "phonopy, phonon spectrum and thermal properties from given force constants (11 atoms): 2 s on 4 vCPUs (AMD EPYC).", "phonopy, phonon density of states from given force constants (11 atoms): 2 s on 4 vCPUs (AMD EPYC).", "phonopy, phonon dispersion from given force constants (11 atoms): 2 s on 4 vCPUs (AMD EPYC).", "Together these used 19 vCPU-hours."]}}